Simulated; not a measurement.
{"formula": "MnNi4Ga3", "space_group": "R-3m", "property": "surface energy and work function", "of": {"face": "(1 0 -1 1)", "terminations": ["Mn, with Ni at 0.44 Å beneath it as cut", "Ni, with Ga at 0.44 Å, Ni at 0.87 Å, Ga at 1.29 Å, Ni at 1.72 Å and Ga at 2.15 Å beneath it as cut"]}, "method": {"name": "r²SCAN on a slab", "program": "dft", "known_error": "In our r²SCAN tests on four faces of Fe and Ni, work functions were 0.25 to 1.0 eV too low, and Fe's mean surface energy matched measurement; other magnets' are untested."}, "notes": ["The slab was started in the crystal's magnetic order, and no other was tried at the face.", "The surface stress is rough: in our test on one face of a metal, it went from 0.8 to 1.9 N/m with the mesh and the thickness.", "The moments are sizes, for each element's outermost atoms, however deep those lie. Each is within a sphere whose radius is about 0.4 of its atom's shortest bond, so a change in that bond at the face changes the value by that alone.", "The cut breaks 29.0 Ni–Ga (2.46 to 2.54 Å), 14.5 Mn–Ni (2.51 to 2.56 Å), 14.5 Ni–Ni (2.82 to 2.88 Å), 10.9 Mn–Ga (2.84 Å) and 7.2 Ga–Ga (2.93 Å) bonds per nm², for the two new faces together.", "The slab's two sides differ, so its energy and stress are their means, and any pair of numbers is in the order of the terminations.", "The slab is bare and stoichiometric. A learned potential (PET-OMat) chose its cut and starting positions, from which r²SCAN relaxed it, with its middle held. A reconstruction may have been missed, and no other thickness was tried.", "The remaining notes are on the crystal's structure and ground state.", "r²SCAN can give a metal moments that are too large, or that the real one lacks, and can choose the wrong order."], "values": {"mean_surface_energy_J_per_m2": 1.88, "work_function_eV": [3.97, 4.53], "mean_tensile_surface_stress_averaged_over_directions_N_per_m": 2.2, "outer_atoms_move_out_from_slab_middle_A": [{"Mn": -0.01}, {"Ni": -0.27}], "moment_within_spheres_of_topmost_atoms_μB": [{"Mn": 4.08, "Ni": 0.1}, {"Mn": 3.64, "Ni": 0.01}], "their_moment_within_spheres_in_the_crystal_μB": [{"Mn": 3.7, "Ni": 0.07}, {"Mn": 3.7, "Ni": 0.07}]}, "structure": {"cell": {"a": 4.072, "c": 20.029}, "sites": [["Mn", "3a", 0, 0, 0], ["Ni", "6c", 0, 0, 0.1276], ["Ni", "6c", 0, 0, 0.3776], ["Ga", "3b", 0, 0, 0.5], ["Ga", "6c", 0, 0, 0.2536]], "relaxed_in": "r²SCAN", "starting_structure": "a calculated one from the Alexandria database", "slab": {"atoms": 24, "thickness_A": 10.4, "surface_cell": {"a": 4.07, "b": 7.08, "gamma": 106.7}}}, "ground_state": {"method": "r²SCAN", "program": "dft", "energy_above_hull_meV_per_atom": 26, "magnetic_order": "ferromagnetic"}, "notes_on_the_results": {"notes": ["Another cut of this face gives 1.86 J/m², as the mean of its two sides.", "Another cut of this face gives 1.85 J/m², as the mean of its two sides.", "Another cut of this face gives 1.92 J/m²."]}, "run_times": {"this_property": ["The learned potential PET-OMat, first guess at the structure, which DFT may not use (8 atoms): 9 s on 4 vCPUs (AMD EPYC).", "The learned potential PET-OMat, screening and relaxations of candidate slabs, 3 runs (at most 96 atoms): from 33 s (1 face) to 3.6 min (15 faces) on 16 vCPUs, summing to 4.7 min.", "r²SCAN relaxation in a fixed cell, 8 runs (spin-polarised, cell with vacuum): from 26 s (16 atoms, 81 k-points, 4 steps) to 7.5 min (48 atoms, 30 k-points, 5 steps) on 16 vCPUs, summing to 29 min.", "r²SCAN single point (48 atoms, 70 k-points, spin-polarised, cell with vacuum): 8 s on one H100 GPU.", "r²SCAN single point, 12 runs (spin-polarised): from 40 s (16 atoms, 196 k-points, cell with vacuum) to 21 min (48 atoms, 56 k-points, cell with vacuum) on 16 vCPUs, summing to 57 min.", "Together these used 24 vCPU-hours and 8 s of an H100.", "These runs were for 8 cuts of its faces together."]}}